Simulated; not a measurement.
{"material": "amorphous SiO₂/largely crystalline HfO₂ with an oxide layer of 50% Ho and 50% Lu", "family": "dipole layers between amorphous silica and largely crystalline hafnia", "design": {"dopant": "Lu", "codopant": "Ho", "share": 50}, "added_cations_1e14_per_cm2": {"Ho": 3.63, "Lu": 3.63}, "method": "Learned potentials made this structure. NEP89 quenched the two films, and PET-MAD relaxed them, and then, with every mass set to 25 u, melted the middle of the stack at 5000 K, held it at 3200 K for 4.5 ps, cooled it to 1400 K in 9 ps and then to 100 K, and relaxed it. r²SCAN in our DFT code at 500 eV (PAW, Γ point, dipole correction) then relaxed it for up to 12 steps, towards 0.12 eV/Å. Atoms tagged 0 stayed where the potentials put them, and those tagged 2 moved as one body. The undoped stacks' and crystalline oxides' values were calculated beforehand in our DFT code, with the same PAW files. A threshold shift is the vacuum step of a blank, which is the same stack with a layer of HfO₂, less this stack's. The learned potential is poor for open 4f shells, so it melted Y in place of Ho, and only the DFT relaxation tells the two apart. There Ho is trivalent, with its 4f electrons held in the core, so their levels are left out of the gap.", "check_against_measurements": "This method missed its check: for six elements, differences between mean shifts were 0.32 V off, where 0.25 was allowed and predicting no change gives 0.44. That supports a large change's direction, and not its size. The other quantities are unchecked. No measured shift was compared for Ho. No measured shift was compared for Lu.", "limits": "There is no silicon channel, gate metal or fixed charge, and the layer was put at the interface by hand. The potentials have no explicit long-range electrostatics. PET-MAD's energies favour large dipoles more than r²SCAN's do, so it probably exaggerates differences between layers. The slab's free faces can set its gap. The melt's height is fixed by an assumed volume for each oxide, which the added thickness mostly repeats.", "note": "This is one small glass. Its step scatters from glass to glass by 0.6 to 1.2 V, depending on the layer, so only the mean of many is a prediction. A state's shares are as our DFT code divides it among the atoms, and another division would give other shares.", "caution": "Some of these results are doubtful; see the notes after them.", "zero_of_the_shifts": "The blank only adds HfO₂ to HfO₂, which should shift nothing, yet its vacuum step lies 0.26 ± 0.05 V from that of the stack with no layer, for an unknown cause. So the zero of these shifts is unsure by about that much, and those from the blank were mostly more negative than the measured ones. This layer's mean shift is negative from the blank and positive from the stack with no layer, so the calculation doesn't show which way it moves a threshold.", "threshold_shift_of_all_cells_V": {"mean": -0.219, "standard_error": 0.072, "cells": 128, "mean_from_the_stack_with_no_layer": 0.046}, "r2SCAN": {"vacuum_step_hafnia_less_silica_eV": -1.836, "slab_gap_eV": 4.043, "highest_filled_state_shares": {"O": 0.91, "Si": 0.03, "Hf": 0.01, "Ho": 0.0, "Lu": 0.05}, "lowest_empty_state_shares": {"O": 0.41, "Si": 0.0, "Hf": 0.59, "Ho": 0.0, "Lu": 0.0}, "threshold_shift_V": -0.163, "largest_force_left_eV_per_angstrom": 0.149, "dopants": {"Ho": {"effective_coordination_number": 6.11, "oxygen_bond_angstrom": 2.292, "share_of_its_oxygens_on_Si": 0.26, "share_of_its_oxygens_on_Hf": 0.78}, "Lu": {"effective_coordination_number": 5.17, "oxygen_bond_angstrom": 2.217, "share_of_its_oxygens_on_Si": 0.26, "share_of_its_oxygens_on_Hf": 0.74}}, "Si_O_Si_bridges": 45, "oxygens_on_one_Si": 7, "O_O_bonds": 0}, "HSE06_on_that_structure": {"vacuum_step_hafnia_less_silica_eV": -1.99, "slab_gap_eV": 5.122}, "structure_from_the_learned_potentials": {"cell_angstrom": [10.5, 10.5, 29.0], "elements": "O O O O Si O O Si O O O Si O O Si O O Si O O O O O O O O O O Si O Si O Si O O Si O Si O O O O Si O Si O O Si O O Si Si Si O O Si O O O O O Si Si O Si Si O Si Si Si O O O O O O O O O O O Hf Hf O Hf Hf O O O O O O O O O O O O O Hf O Hf O Hf O O O Hf O O O O Hf O O O O O Hf O Hf O Hf Hf Hf Hf Hf Hf Hf Hf O O O Hf Hf O O Hf O O O Hf O Hf O O O Ho O Ho Lu Lu Lu O O O Lu O Ho Ho O O O O", "tags": "10111101010011110011001101001001100010001001010101010111000000010100100111211111222121211122212122222212121112221111221211211111212212222222111211111111111111111111", "positions_angstrom": [[1.351, 1.981, 10.027], [8.316, 8.392, 5.563], [5.596, 4.655, 12.079], [2.112, 0.516, 12.099], [2.52, 1.846, 11.168], [9.946, 3.109, 12.358], [6.318, 6.711, 5.385], [2.327, 3.89, 13.628], [1.421, 1.264, 5.639], [6.22, 0.669, 10.472], [6.534, 1.057, 6.064], [5.37, 5.598, 6.076], [4.268, 9.428, 10.389], [4.492, 5.253, 9.734], [8.804, 9.887, 11.398], [2.604, 3.075, 12.197], [9.181, 1.003, 5.705], [1.27, 0.757, 8.936], [7.659, 10.433, 12.466], [7.523, 2.525, 11.789], [0.269, 9.429, 5.84], [5.67, 9.144, 5.872], [8.456, 8.087, 12.093], [3.162, 7.401, 9.24], [2.613, 5.385, 7.68], [6.695, 6.559, 10.738], [7.86, 4.992, 8.241], [8.038, 2.604, 7.422], [5.296, 5.777, 11.076], [3.978, 0.631, 5.84], [2.709, 4.539, 6.296], [9.227, 6.181, 10.2], [3.494, 8.066, 10.682], [3.137, 3.019, 6.593], [5.168, 0.045, 8.137], [8.206, 8.943, 8.464], [1.271, 9.902, 9.815], [0.126, 0.5, 6.222], [1.202, 4.577, 5.703], [2.591, 0.856, 8.009], [1.896, 2.79, 14.757], [9.595, 8.329, 7.885], [6.825, 8.054, 6.146], [4.258, 6.99, 11.638], [2.78, 1.459, 6.508], [3.843, 1.486, 10.292], [8.992, 4.563, 5.901], [8.185, 6.648, 11.371], [10.44, 6.802, 5.911], [5.459, 1.506, 13.01], [10.389, 5.257, 6.384], [1.283, 9.756, 11.436], [3.793, 6.082, 8.52], [10.326, 9.584, 12.05], [9.253, 3.544, 9.906], [6.637, 1.154, 11.985], [3.939, 5.173, 5.408], [8.042, 10.459, 7.898], [7.034, 8.044, 7.775], [0.086, 0.824, 7.835], [4.993, 6.322, 7.477], [9.786, 8.22, 6.27], [7.77, 4.099, 6.891], [8.305, 9.12, 10.027], [9.235, 4.966, 9.11], [4.848, 0.305, 9.734], [6.305, 4.276, 6.233], [5.329, 0.082, 6.514], [9.053, 2.502, 11.156], [7.97, 1.132, 6.786], [10.423, 5.112, 8.018], [2.159, 8.366, 11.643], [8.328, 4.901, 18.204], [9.874, 7.016, 19.963], [5.778, 6.812, 23.561], [0.328, 8.576, 18.06], [0.492, 4.863, 17.126], [6.715, 3.236, 19.966], [7.149, 9.893, 19.07], [4.453, 10.169, 16.516], [8.54, 1.561, 21.799], [1.82, 8.558, 23.187], [4.407, 10.309, 22.088], [5.624, 5.036, 18.09], [9.654, 3.311, 22.088], [8.834, 8.576, 18.97], [5.818, 5.055, 21.605], [3.358, 4.152, 17.098], [7.046, 2.122, 17.575], [9.696, 10.286, 19.936], [8.22, 6.807, 23.613], [2.968, 10.308, 23.612], [3.291, 5.059, 21.8], [5.486, 7.691, 17.467], [0.527, 6.81, 23.559], [4.772, 6.687, 20.01], [5.778, 3.308, 23.563], [0.57, 8.557, 21.602], [2.968, 3.308, 23.615], [1.82, 5.058, 23.187], [8.219, 10.308, 23.611], [7.072, 8.557, 23.189], [0.396, 7.742, 14.659], [1.82, 1.556, 23.187], [4.778, 10.354, 19.945], [0.568, 5.059, 21.601], [1.824, 0.079, 19.485], [0.322, 1.559, 19.442], [7.289, 7.233, 19.444], [3.291, 1.56, 21.799], [8.542, 8.558, 21.798], [8.54, 5.059, 21.797], [6.762, 5.183, 19.69], [8.627, 7.891, 17.069], [6.539, 4.216, 15.728], [1.893, 6.467, 19.208], [8.219, 3.31, 23.615], [5.818, 1.55, 21.605], [5.216, 3.237, 17.0], [0.568, 1.55, 21.603], [9.66, 4.468, 13.783], [9.734, 3.19, 20.056], [7.071, 1.557, 23.189], [5.578, 8.467, 19.381], [3.408, 0.215, 18.246], [4.809, 8.422, 15.623], [1.636, 3.149, 16.922], [8.604, 3.236, 17.012], [4.405, 3.31, 22.091], [6.348, 1.338, 19.444], [2.968, 6.808, 23.613], [5.819, 8.556, 21.605], [3.352, 8.638, 18.67], [9.657, 10.309, 22.086], [7.071, 5.058, 23.189], [3.291, 8.558, 21.798], [0.528, 3.31, 23.557], [4.406, 6.81, 22.088], [5.778, 10.31, 23.561], [0.527, 10.309, 23.559], [1.643, 3.057, 18.968], [1.479, 8.406, 19.601], [2.298, 1.166, 16.837], [9.656, 6.809, 22.086], [1.123, 5.036, 13.589], [6.582, 7.702, 14.927], [9.111, 3.178, 15.129], [2.365, 7.164, 13.898], [8.453, 5.752, 12.733], [7.123, 6.275, 16.661], [8.626, 7.698, 14.165], [0.284, 4.977, 19.359], [5.533, 3.576, 13.817], [3.632, 4.75, 13.958], [3.562, 9.087, 14.172], [4.625, 2.34, 15.376], [0.015, 6.956, 16.574], [3.337, 7.05, 15.888], [3.675, 6.244, 17.983], [3.303, 0.773, 14.824], [10.137, 2.089, 17.564], [4.643, 1.875, 18.502], [9.267, 0.93, 10.746], [8.992, 5.923, 15.296]]}, "structure_after_r2SCAN": {"cell_angstrom": [10.5, 10.5, 29.0], "elements": "O O O O Si O O Si O O O Si O O Si O O Si O O O O O O O O O O Si O Si O Si O O Si O Si O O O O Si O Si O O Si O O Si Si Si O O Si O O O O O Si Si O Si Si O Si Si Si O O O O O O O O O O O Hf Hf O Hf Hf O O O O O O O O O O O O O Hf O Hf O Hf O O O Hf O O O O Hf O O O O O Hf O Hf O Hf Hf Hf Hf Hf Hf Hf Hf O O O Hf Hf O O Hf O O O Hf O Hf O O O Ho O Ho Lu Lu Lu O O O Lu O Ho Ho O O O O", "tags": "10111101010011110011001101001001100010001001010101010111000000010100100111211111222121211122212122222212121112221111221211211111212212222222111211111111111111111111", "positions_angstrom": [[1.395, 1.971, 10.022], [8.316, 8.392, 5.563], [5.772, 4.531, 11.892], [2.252, 0.488, 12.054], [2.617, 1.804, 11.1], [10.121, 2.965, 12.249], [6.318, 6.711, 5.385], [2.681, 3.733, 13.529], [1.421, 1.264, 5.639], [6.34, 0.663, 10.38], [6.534, 1.057, 6.064], [5.37, 5.598, 6.076], [4.428, 9.376, 10.413], [4.559, 5.254, 9.691], [8.885, 9.786, 11.405], [2.807, 3.082, 12.03], [9.181, 1.003, 5.705], [1.27, 0.757, 8.936], [7.707, 10.33, 12.433], [7.611, 2.431, 11.89], [0.269, 9.429, 5.84], [5.67, 9.144, 5.872], [8.673, 8.043, 12.097], [3.196, 7.402, 9.256], [2.613, 5.385, 7.68], [6.803, 6.589, 10.813], [7.86, 4.992, 8.241], [8.038, 2.604, 7.422], [5.415, 5.741, 10.995], [3.978, 0.631, 5.84], [2.709, 4.539, 6.296], [9.292, 6.19, 10.165], [3.593, 8.044, 10.687], [3.137, 3.019, 6.593], [5.168, 0.045, 8.137], [8.206, 8.943, 8.464], [1.297, 9.894, 9.818], [0.126, 0.5, 6.222], [1.202, 4.577, 5.703], [2.591, 0.856, 8.009], [2.555, 2.516, 14.602], [9.595, 8.329, 7.885], [6.825, 8.054, 6.146], [4.336, 6.909, 11.62], [2.78, 1.459, 6.508], [3.917, 1.434, 10.215], [8.992, 4.563, 5.901], [8.319, 6.608, 11.404], [10.44, 6.802, 5.911], [5.461, 1.33, 12.856], [10.389, 5.257, 6.384], [1.385, 9.736, 11.437], [3.793, 6.082, 8.52], [10.433, 9.606, 12.095], [9.211, 3.529, 9.909], [6.725, 1.034, 11.914], [3.939, 5.173, 5.408], [8.042, 10.459, 7.898], [7.034, 8.044, 7.775], [0.086, 0.824, 7.835], [4.993, 6.322, 7.477], [9.786, 8.22, 6.27], [7.77, 4.099, 6.891], [8.327, 9.07, 10.031], [9.235, 4.966, 9.11], [4.933, 0.266, 9.722], [6.305, 4.276, 6.233], [5.329, 0.082, 6.514], [9.114, 2.427, 11.12], [7.97, 1.132, 6.786], [10.423, 5.112, 8.018], [2.28, 8.36, 11.648], [9.133, 4.646, 18.036], [10.574, 6.658, 19.721], [6.505, 6.473, 23.304], [1.015, 8.326, 17.837], [1.027, 4.307, 16.899], [7.604, 2.864, 19.802], [7.882, 9.587, 18.823], [5.229, 9.913, 16.283], [9.267, 1.221, 21.542], [2.547, 8.218, 22.931], [5.134, 9.97, 21.832], [6.409, 4.732, 17.995], [10.381, 2.971, 21.831], [9.53, 8.265, 18.759], [6.545, 4.716, 21.348], [4.117, 3.874, 16.952], [7.845, 1.947, 17.376], [10.437, 9.956, 19.713], [8.946, 6.467, 23.357], [3.695, 9.969, 23.355], [4.018, 4.72, 21.543], [6.16, 7.36, 17.252], [1.254, 6.471, 23.303], [5.328, 6.456, 19.787], [6.505, 2.969, 23.306], [1.297, 8.217, 21.346], [3.695, 2.969, 23.359], [2.546, 4.719, 22.931], [8.946, 9.968, 23.355], [7.799, 8.218, 22.932], [1.054, 7.524, 14.57], [2.547, 1.217, 22.931], [5.515, 10.027, 19.702], [1.295, 4.72, 21.345], [2.594, -0.256, 19.259], [1.112, 1.19, 19.21], [7.974, 6.903, 19.211], [4.018, 1.22, 21.542], [9.269, 8.218, 21.542], [9.266, 4.72, 21.541], [7.657, 4.792, 19.498], [9.338, 7.633, 16.863], [6.899, 4.258, 15.408], [2.494, 6.175, 18.681], [8.946, 2.971, 23.358], [6.545, 1.211, 21.349], [6.026, 3.007, 16.802], [1.295, 1.21, 21.347], [9.967, 4.302, 13.699], [10.455, 2.832, 19.756], [7.798, 1.217, 22.933], [6.27, 8.132, 19.156], [4.189, -0.081, 17.998], [5.472, 8.15, 15.428], [2.459, 2.798, 16.746], [9.579, 2.916, 16.97], [5.132, 2.97, 21.835], [7.113, 1.024, 19.197], [3.695, 6.469, 23.356], [6.546, 8.217, 21.348], [4.061, 8.348, 18.379], [10.384, 9.97, 21.83], [7.798, 4.719, 22.933], [4.018, 8.219, 21.542], [1.255, 2.971, 23.301], [5.133, 6.471, 21.832], [6.505, 9.97, 23.304], [1.254, 9.969, 23.303], [2.41, 2.721, 18.798], [2.217, 8.122, 19.314], [3.071, 0.856, 16.618], [10.383, 6.47, 21.83], [1.421, 4.782, 13.606], [7.265, 7.504, 14.818], [9.566, 2.964, 15.061], [2.991, 6.95, 13.769], [8.749, 5.67, 12.692], [7.802, 6.013, 16.519], [9.291, 7.592, 14.116], [1.005, 4.651, 19.126], [5.881, 3.49, 13.647], [3.955, 4.667, 13.817], [4.215, 8.829, 13.984], [5.342, 2.084, 15.256], [0.745, 6.624, 16.433], [3.966, 6.804, 15.713], [4.421, 5.944, 17.734], [4.054, 0.532, 14.571], [10.996, 1.589, 17.31], [5.419, 1.588, 18.29], [9.291, 0.855, 10.713], [9.612, 5.745, 15.173]]}, "notes_on_the_results": {"known_limit": "Where our DFT code holds a lanthanide's 4f shell in the core, it uses pslibrary's PAW files with an added f projector. That projector was set by agreement with VASP, so a repeat in VASP isn't wholly independent. "}, "run_times": ["melt and quench of 2 cells with the learned potential PET-MAD, 64 runs (164 atoms): 3,390 to 8,119 s each on 4 vCPUs (AMD EPYC).", "r²SCAN relaxation in our DFT code, 128 runs (164 atoms): 139 to 1,400 s each on 16 vCPUs (AMD EPYC, Intel Xeon).", "HSE06 single point in our DFT code, 4 runs (164 atoms): 642 to 1,086 s each on 16 vCPUs (AMD EPYC, Intel Xeon)."]}